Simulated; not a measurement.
{"formula": "C17H12Cl2FeO", "space_group": "P-1", "property": "effective masses", "method": {"name": "r²SCAN+rVV10 without spin–orbit coupling or phonons, as the bare bands' conductivity masses, averaged over each edge's carriers at 300 K", "program": "The DFT code and BoltzTraP2 26.3.1"}, "notes": ["A carrier's mass is the harmonic mean over directions.", "The distance to the next band is the least at one k-point, among the states within 0.1 eV of the edge.", "A density-of-states mass gives the effective density of states at 300 K, and can lie under the conductivity mass where a band isn't parabolic.", "Values are capped at 50 mₑ. A heavier mass is only rough, and the interpolation's noise can make it far too light.", "Coordinates of k are in the reciprocal axes of the conventional cell."], "caution": "Some of these results are doubtful; see the notes after them.", "structure": {"cell": {"a": 6.148, "b": 9.883, "c": 11.734, "alpha": 77.21, "beta": 76.58, "gamma": 78.95}, "sites": [["Fe", "2i", 0.1651, 0.2712, 0.2287], ["H", "2i", 0.0144, 0.4362, 0.4065], ["H", "2i", 0.0058, 0.1311, 0.8112], ["H", "2i", 0.0529, 0.8862, 0.5601], ["H", "2i", 0.1642, 0.4893, 0.7921], ["H", "2i", 0.176, 0.4731, 0.0197], ["H", "2i", 0.2533, 0.8185, 0.751], ["H", "2i", 0.2961, 0.6809, 0.2029], ["H", "2i", 0.394, 0.0397, 0.3619], ["H", "2i", 0.4592, 0.3527, 0.3421], ["H", "2i", 0.4733, 0.0644, 0.1245], ["H", "2i", 0.4571, 0.2491, 0.9892], ["H", "2i", 0.4389, 0.6256, 0.8976], ["C", "2i", 0.0121, 0.4749, 0.2112], ["C", "2i", 0.0307, 0.1099, 0.3487], ["C", "2i", 0.0382, 0.1601, 0.025], ["C", "2i", 0.0756, 0.8528, 0.7512], ["C", "2i", 0.0953, 0.1316, 0.1436], ["C", "2i", 0.1059, 0.4351, 0.3163], ["C", "2i", 0.1587, 0.172, 0.808], ["C", "2i", 0.192, 0.4561, 0.1118], ["C", "2i", 0.2111, 0.1876, 0.9137], ["C", "2i", 0.267, 0.0707, 0.3072], ["C", "2i", 0.3005, 0.2097, 0.6999], ["C", "2i", 0.3094, 0.0852, 0.1809], ["C", "2i", 0.3429, 0.3909, 0.2819], ["C", "2i", 0.3964, 0.4037, 0.1553], ["C", "2i", 0.4109, 0.2376, 0.909], ["C", "2i", 0.4483, 0.7225, 0.1995], ["C", "2i", 0.495, 0.266, 0.6956], ["O", "2i", 0.1589, 0.8371, 0.9829], ["Cl", "2i", 0.2367, 0.188, 0.5701], ["Cl", "2i", 0.3348, 0.6791, 0.4393]], "relaxed_in": "r²SCAN+rVV10", "starting_structure": "a measured one from the Crystallography Open Database"}, "values": {"electron_mass_mₑ": 26, "electron_masses_by_direction_mₑ": {"at 18° from the normal to the bc plane": 15, "at 18° from c": 28, "at 9° from the normal to the ac plane": "over 50"}, "electron_density_of_states_mass_mₑ": 9.3, "effective_density_of_conduction_states_at_300_K_per_cm3": 7.2e+20, "conduction_bottom_at": "Γ", "distance_to_the_next_conduction_band_eV": 0.18, "hole_mass_mₑ": "over 50", "hole_masses_by_direction_mₑ": {"at 23° from a": "over 50", "at 14° from [1−10]": "over 50", "at 10° from c": "over 50"}, "hole_density_of_states_mass_mₑ": 25, "effective_density_of_valence_states_at_300_K_per_cm3": 3.2e+21, "valence_top_at": "zone-boundary point k = (0, 0.5, 0.5)", "distance_to_the_next_valence_band_eV": 0.0}, "ground_state": {"method": "r²SCAN+rVV10", "program": "dft", "energy_above_hull_meV_per_atom": 263, "magnetic_order": "none"}, "notes_on_the_results": {"notes": ["Electrons, whose edge lies at Γ: 14.7 mₑ at 18° from the normal to the bc plane, 28.1 at 18° from c and 72 at 9° from the normal to the ac plane, with a harmonic mean of 25.6. Their density-of-states mass, with all bands and valleys, is 9.34 mₑ. At the edge's own wavevector, the next band lies 0.27 eV higher. Among the states within 0.1 eV of the edge, that vertical distance falls to about 0.18 eV.", "The valence band comes within 0.02 eV of its top at Γ too.", "Holes, whose edge lies at the zone-boundary point k = (0, 0.5, 0.5): 120 mₑ at 23° from a, 230 at 14° from [1−10] and 420 at 10° from c, with a harmonic mean of 200. Their band comes within 0.02 eV of that edge at Γ, where the gap counts as direct. Their density-of-states mass, with all bands and valleys, is 25.5 mₑ. At the edge's own wavevector, the next band lies 0.02 eV lower. Among the states within 0.1 eV of the edge, that vertical distance falls to zero.", "The gap of these bands, 1.95 eV, is well under HSE06's with spin–orbit coupling, 3.28, so their edges may be other states than the real ones, or have other shapes.", "The interpolation failed our checks on a uniform k-mesh of 84 points, so these masses are from one of 240, with any finer points near the band edges.", "The remaining notes are on the crystal's structure and ground state.", "In our tests on crystals of molecules, so narrow a gap in r²SCAN+rVV10 was typically 40 to 50% narrower than HSE06's."], "on_the_method": {"known_error": "We have no test on crystals of molecules or on bands as narrow as its electrons' and holes', whose masses depend strongly on the functional, and whose real carriers often hop as small polarons."}}, "run_times": {"this_property": ["r²SCAN+rVV10 single point with band energies, 10 runs (66 atoms, 16 k-points): from 11 s (bands at 1 k-point) to 2.8 min (bands at 320 k-points) on 16 vCPUs (Intel Xeon), summing to 14 min.", "BoltzTraP2, band interpolation and Boltzmann transport, 2 runs (66 atoms, 8 bands): 4 s (50 irreducible k-points) and 4 s (249 irreducible k-points) on 4 vCPUs (AMD EPYC).", "Together these used 3.7 vCPU-hours."]}}